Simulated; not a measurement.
{"formula": "NbIr", "space_group": "P4/mmm", "property": "optical response and colour of a metal", "method": {"name": "r²SCAN", "program": "dft", "known_error": "In our tests on 21 metals, its reflectance near 633 nm missed the measured one by 4 percentage points in the median, but by 19 to 28 in copper, TiN and AuAl₂, and in an earlier test by 38 in VN."}, "notes": ["The spectrum is that of independent particles, without local fields or spin–orbit coupling. The free electrons' damping isn't calculated, but taken as 0.1 eV. The transitions between bands are smeared by 0.1 eV, and their lifetimes, which would smooth peaks and dips, are left out.", "A reflectance is a flat surface's at normal incidence, and the colour is that of its mirror reflection in daylight. They and ε are means over polarisations. The film is free-standing and has that mean ε, and the sunlight is AM1.5G. The sphere is far smaller than the wavelength, and a value for a range is a mean over photon energy.", "The lowest plasmon is taken as the first energy at which ε₁ rises through zero with an ε₂ under 2, or under 5 if that zero is sharp. The strongest peak of energy loss can lie far higher. Over 8 eV ε₁ often grazes zero, so the plasmon can be many eV wide, and another zero could have counted. Its energy hasn't been tested against measurement."], "structure": {"cell": {"a": 2.861, "c": 3.869}, "sites": [["Nb", "1a", 0, 0, 0], ["Ir", "1d", 0.5, 0.5, 0.5]], "relaxed_in": "r²SCAN", "starting_structure": "a measured one from the Crystallography Open Database"}, "values": {"unscreened_plasma_energy_of_free_electrons_eV": 7.92, "least_unscreened_plasma_energy_over_polarisations_eV": 7.83, "polarisation_of_plasmon_and_onset": "none, as they are those of the mean ε", "lowest_plasmon_eV": 13.32, "interband_onset_eV": null, "reflectance_percent": {"450 nm": 61, "550 nm": 57, "633 nm": 52, "650 nm": 51}, "permittivity_at_633_nm": {"ε1": 16, "ε2": 24}, "interband_ε2": {"0.5 eV": 34, "0.75 eV": 23, "1 eV": 14, "1.25 eV": 6.8, "1.5 eV": 6.4, "2 eV": 25, "3 eV": 28, "5 eV": 14}, "colour_CIELAB": {"L*": 80, "a*": -2, "b*": -4, "C*": 5}, "sunlight_absorbed_by_an_opaque_piece_percent": 36, "daylight_through_a_10_nm_film_percent": 13, "width_of_hyperbolic_range_eV": 0.0, "absorption_of_a_small_sphere_in_water_um2_per_um3": {"400 to 700 nm": 7.8, "700 to 1350 nm": 6.7}, "mean_interband_ε2_from_800_to_2500_nm": 16}, "ground_state": {"method": "r²SCAN", "program": "dft", "energy_above_hull_meV_per_atom": 0, "magnetic_order": "none"}, "notes_on_the_results": {"notes": ["The free electrons' plasma energy is 7.92 eV (8.0 across c and 7.8 along c). The mean ε₁ first rises through zero at 1.51 eV, but with an ε₂ of 8.4 that is too damped to count as a plasmon. The lowest zero that is sharp, or has little loss, is the plasmon at 13.32 eV.", "Up to 8 eV, the mean ε₂ of the transitions between bands has a local peak of 34 at 2.4 eV. It is already over 1 at 0.3 eV, the lowest energy that is looked at, so no onset is given. A clear window, in which it stays under 1 just above the plasmon, is looked for only where the plasmon lies under 5 eV.", "At 633 nm, depending on the polarisation, it reflects 54% across c and 47% along c, a contrast of 7 points.", "Between 0.5 and 5 eV, a small sphere of it in water absorbs with its most prominent peak at 1.48 eV, where its cross-section for each volume is 20 μm² per μm³ and ε is −3.6 + 7.0i for the polarisation that absorbs most. By 5 eV that cross-section has risen further, to 40. The sphere's plasmon needs ε₁ near −3.5 and a small ε₂.", "From 3.35 eV to 4.64 eV, ε₁ is negative for one polarisation and positive for another, and that is the widest of several such stretches. But to count as hyperbolic it has to be larger in size than ε₂ in both, and no such range is 0.05 eV wide. Within that stretch it comes nearest at 4.44 eV, where ε is −6.5 + 13i across c and 2.5 + 18i along c."]}, "run_times": {"this_property": ["r²SCAN single point with independent-particle optics (2 atoms, 1,792 k-points, 21 empty bands): 6.1 min on 4 vCPUs (Intel Xeon)."]}}